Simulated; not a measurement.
{"material": "amorphous SiO₂/largely crystalline HfO₂ with an oxide layer of 75% P and 25% Li", "family": "dipole layers between amorphous silica and largely crystalline hafnia", "design": {"dopant": "Li", "codopant": "P", "share": 75}, "added_cations_1e14_per_cm2": {"Li": 1.81, "P": 5.44}, "method": "Learned potentials made this structure. NEP89 quenched the two films, and PET-MAD relaxed them, and then, with every mass set to 25 u, melted the middle of the stack at 5000 K, held it at 3200 K for 4.5 ps, cooled it to 1400 K in 9 ps and then to 100 K, and relaxed it. r²SCAN at 500 eV (PAW, Γ point, dipole correction) then relaxed it for up to 12 steps, towards 0.12 eV/Å. Atoms tagged 0 stayed where the potentials put them, and those tagged 2 moved as one body. The undoped stacks' and crystalline oxides' values were calculated beforehand in the DFT code, with the same PAW files. A threshold shift is the vacuum step of a blank, which is the same stack with a layer of HfO₂, less this stack's. In trials with P alone, no chain of bonds joined the silica to the hafnia in 3 of 16 cells. The shift of such a cell is that of two separate faces with the oxide between them, and not of a bonded gate stack.", "check_against_measurements": "This method missed its check: for six elements, differences between mean shifts were 0.32 V off, where 0.25 was allowed and predicting no change gives 0.44. That supports a large change's direction, and not its size. The other quantities are unchecked. No measured shift was compared for Li. No measured shift was compared for P.", "limits": "There is no silicon channel, gate metal or fixed charge, and the layer was put at the interface by hand. The potentials have no explicit long-range electrostatics. PET-MAD's energies favour large dipoles more than r²SCAN's do, so it probably exaggerates differences between layers. The slab's free faces can set its gap. The melt's height is fixed by an assumed volume for each oxide, which the added thickness mostly repeats.", "note": "This is one small glass. Its step scatters from glass to glass by 0.6 to 1.2 V, depending on the layer, so only the mean of many is a prediction. A state's shares are as the DFT code divides it among the atoms, and another division would give other shares.", "zero_of_the_shifts": "The blank only adds HfO₂ to HfO₂, which should shift nothing, yet its vacuum step lies 0.26 ± 0.05 V from that of the stack with no layer, for an unknown cause. So the zero of these shifts is unsure by about that much, and those from the blank were mostly more negative than the measured ones.", "threshold_shift_of_all_cells_V": {"mean": -0.681, "standard_error": 0.123, "cells": 127, "mean_from_the_stack_with_no_layer": -0.417}, "r2SCAN": {"vacuum_step_hafnia_less_silica_eV": -0.13, "slab_gap_eV": 4.048, "highest_filled_state_shares": {"Si": 0.0, "O": 0.96, "Hf": 0.04, "P": 0.0, "Li": 0.0}, "lowest_empty_state_shares": {"Si": 0.37, "O": 0.61, "Hf": 0.02, "P": 0.0, "Li": 0.0}, "threshold_shift_V": -0.491, "largest_force_left_eV_per_angstrom": 0.084, "dopants": {"Li": {"effective_coordination_number": 3.56, "oxygen_bond_angstrom": 2.053, "share_of_its_oxygens_on_Si": 0.14, "share_of_its_oxygens_on_Hf": 0.86}, "P": {"effective_coordination_number": 3.96, "oxygen_bond_angstrom": 1.536, "share_of_its_oxygens_on_Si": 0.22, "share_of_its_oxygens_on_Hf": 0.7}}, "Si_O_Si_bridges": 42, "oxygens_on_one_Si": 12, "O_O_bonds": 0}, "structure_from_the_learned_potentials": {"cell_angstrom": [10.5, 10.5, 30.0], "elements": "Si O O Si Si O O O O Si O O O Si O Si O Si O O O O Si O Si Si Si Si O O Si O O O Si Si Si Si O O O O Si O O O Si O O O O O O O O Si O O O O O O O O O Si O Si O Si O Si O O O Hf O O Hf O Hf Hf Hf O O Hf Hf O Hf O O O Hf O Hf O O O O O Hf Hf O O Hf O Hf O O O O O O Hf Hf O O Hf O O O O O Hf O Hf O O O Hf O Hf O O O Hf Hf O O Hf O O O O P O O O O P Li P Li O O O O P P O O O O O O P O O", "tags": "011110101110101011011100011100110011010010000101001111111101111000100001212211212121211222211211112122212211112111122122121122222212211212112121111111111111111111111111", "positions_angstrom": [[6.169, 8.598, 8.598], [0.356, 10.339, 11.94], [9.291, 3.163, 9.79], [10.233, 9.704, 10.564], [5.619, 4.341, 11.74], [3.147, 6.063, 6.839], [1.028, 7.165, 11.613], [7.966, 6.501, 6.095], [3.311, 7.874, 10.791], [6.019, 8.671, 13.677], [5.688, 9.22, 21.268], [3.481, 0.656, 8.258], [8.228, 1.498, 12.566], [1.668, 5.991, 7.529], [6.746, 7.758, 14.733], [1.436, 3.488, 6.23], [1.915, 8.713, 13.707], [1.192, 1.114, 12.492], [7.749, 8.847, 8.789], [8.82, 6.041, 15.513], [6.16, 4.375, 13.252], [9.258, 8.412, 10.767], [9.06, 3.06, 6.575], [9.16, 4.525, 7.22], [2.323, 1.757, 8.446], [8.361, 4.34, 10.619], [1.425, 5.576, 15.373], [1.805, 7.67, 10.258], [2.502, 4.258, 5.217], [5.231, 5.897, 5.439], [8.505, 7.504, 9.645], [5.698, 7.958, 9.979], [0.892, 1.212, 8.968], [1.892, 6.64, 9.009], [4.782, 7.304, 11.116], [9.161, 2.832, 13.023], [6.396, 6.218, 6.583], [1.035, 7.366, 13.206], [6.425, 4.864, 7.52], [9.197, 1.808, 7.609], [5.312, 7.879, 12.505], [5.918, 7.503, 7.438], [6.14, 3.351, 6.943], [2.119, 2.193, 6.894], [5.834, 2.175, 8.012], [2.945, 2.828, 9.51], [3.899, 4.96, 5.866], [1.803, 6.117, 13.873], [10.445, 3.09, 5.635], [4.702, 3.563, 6.194], [10.078, 7.639, 13.858], [2.488, 1.451, 11.613], [8.204, 6.008, 10.422], [8.984, 4.141, 12.107], [4.939, 5.712, 11.175], [3.699, 2.19, 10.822], [6.372, 1.488, 14.263], [9.346, 0.404, 9.907], [7.493, 2.953, 6.06], [0.482, 4.306, 15.256], [4.886, 1.19, 10.29], [1.036, 9.035, 9.799], [0.199, 2.333, 12.817], [9.209, 6.753, 8.426], [0.376, 6.528, 6.608], [5.028, 0.92, 8.677], [8.533, 0.212, 14.7], [9.854, 1.72, 9.091], [5.696, 10.062, 8.177], [9.309, 6.097, 6.978], [1.32, 4.409, 7.589], [9.743, 7.354, 15.454], [7.416, 10.131, 22.966], [3.088, 2.94, 18.459], [2.162, 2.395, 24.731], [5.666, 3.767, 23.256], [9.076, 9.027, 21.041], [2.524, 7.622, 18.755], [3.918, 6.35, 24.359], [0.435, 7.086, 19.874], [2.166, 3.765, 23.258], [4.628, 7.581, 18.469], [9.165, 9.017, 23.259], [5.572, 1.247, 20.035], [5.668, 5.205, 24.782], [5.912, 1.335, 17.954], [9.937, 5.147, 19.947], [7.414, 7.605, 22.774], [0.418, 6.352, 24.359], [0.413, 7.604, 22.774], [9.166, 7.646, 24.732], [9.128, 8.415, 16.476], [4.201, 10.411, 20.63], [5.668, 10.455, 24.781], [7.229, 2.595, 20.56], [7.028, 2.847, 18.672], [5.746, 3.934, 21.13], [8.999, 3.641, 21.022], [2.163, 7.645, 24.734], [8.353, 6.233, 20.189], [2.165, 9.016, 23.26], [7.418, 6.352, 24.358], [3.91, 7.604, 22.775], [6.49, 7.129, 17.886], [0.416, 1.102, 24.356], [0.416, 10.13, 22.968], [9.246, 0.055, 16.677], [4.439, 9.481, 18.965], [9.831, 4.849, 18.086], [0.704, 6.886, 16.099], [0.412, 2.354, 22.772], [2.677, 5.176, 16.25], [8.597, 0.923, 20.361], [9.467, 3.794, 16.415], [7.21, 7.745, 20.636], [9.166, 10.455, 24.782], [3.909, 2.354, 22.773], [6.922, 6.349, 16.172], [0.418, 4.881, 22.969], [2.166, 10.454, 24.783], [2.202, 8.826, 20.941], [5.663, 2.397, 24.727], [7.488, 9.309, 19.319], [4.262, 5.267, 20.743], [2.169, 5.204, 24.784], [3.916, 1.103, 24.357], [9.163, 2.397, 24.728], [3.916, 4.88, 22.968], [5.664, 7.646, 24.73], [9.166, 3.768, 23.256], [9.822, 9.972, 18.713], [7.417, 1.103, 24.355], [3.915, 10.13, 22.969], [2.587, 1.269, 20.241], [5.181, 2.662, 16.516], [5.665, 9.018, 23.258], [4.071, 4.248, 17.147], [7.411, 2.356, 22.772], [4.253, 5.429, 18.709], [6.431, 3.446, 15.001], [9.167, 5.205, 24.782], [5.387, 6.895, 20.355], [7.417, 4.882, 22.966], [4.756, 9.462, 14.399], [1.671, 9.87, 14.703], [1.883, 0.677, 13.926], [9.883, 1.919, 16.787], [8.561, 3.158, 14.485], [6.92, 9.888, 13.004], [8.775, 9.982, 19.838], [10.308, 1.987, 20.913], [7.515, 0.661, 13.693], [0.223, 7.802, 17.951], [2.772, 9.846, 15.793], [4.917, 0.063, 16.629], [7.484, 4.28, 16.457], [4.352, 8.072, 16.453], [4.302, 9.464, 15.869], [1.902, 7.508, 20.162], [0.825, 3.056, 19.693], [0.418, 9.858, 15.472], [6.796, 3.871, 10.693], [2.504, 6.305, 20.903], [4.378, 3.289, 11.746], [7.458, 0.505, 17.248], [2.307, 2.711, 19.781], [2.844, 3.712, 20.858], [5.323, 5.17, 15.765]]}, "structure_after_r2SCAN": {"cell_angstrom": [10.5, 10.5, 30.0], "elements": "Si O O Si Si O O O O Si O O O Si O Si O Si O O O O Si O Si Si Si Si O O Si O O O Si Si Si Si O O O O Si O O O Si O O O O O O O O Si O O O O O O O O O Si O Si O Si O Si O O O Hf O O Hf O Hf Hf Hf O O Hf Hf O Hf O O O Hf O Hf O O O O O Hf Hf O O Hf O Hf O O O O O O Hf Hf O O Hf O O O O O Hf O Hf O O O Hf O Hf O O O Hf Hf O O Hf O O O O P O O O O P Li P Li O O O O P P O O O O O O P O O", "tags": "011110101110101011011100011100110011010010000101001111111101111000100001212211212121211222211211112122212211112111122122121122222212211212112121111111111111111111111111", "positions_angstrom": [[6.169, 8.598, 8.598], [0.396, 10.351, 11.96], [9.314, 3.164, 9.785], [10.261, 9.706, 10.596], [5.67, 4.343, 11.786], [3.147, 6.063, 6.839], [1.077, 7.054, 11.641], [7.966, 6.501, 6.095], [3.332, 7.836, 10.8], [6.079, 8.686, 13.697], [6.084, 9.168, 21.363], [3.481, 0.656, 8.258], [8.328, 1.47, 12.599], [1.668, 5.991, 7.529], [6.88, 7.74, 14.67], [1.436, 3.488, 6.23], [1.991, 8.631, 13.639], [1.28, 1.09, 12.526], [7.749, 8.847, 8.789], [8.992, 6.012, 15.659], [6.208, 4.341, 13.292], [9.279, 8.41, 10.776], [9.06, 3.06, 6.575], [9.16, 4.525, 7.22], [2.323, 1.757, 8.446], [8.414, 4.327, 10.666], [1.591, 5.436, 15.419], [1.82, 7.628, 10.297], [2.502, 4.258, 5.217], [5.231, 5.897, 5.439], [8.523, 7.501, 9.659], [5.717, 7.955, 9.987], [0.892, 1.212, 8.968], [1.892, 6.64, 9.009], [4.815, 7.319, 11.151], [9.255, 2.798, 13.084], [6.396, 6.218, 6.583], [1.152, 7.233, 13.245], [6.425, 4.864, 7.52], [9.197, 1.808, 7.609], [5.289, 7.949, 12.537], [5.918, 7.503, 7.438], [6.14, 3.351, 6.943], [2.119, 2.193, 6.894], [5.834, 2.175, 8.012], [2.973, 2.846, 9.474], [3.899, 4.96, 5.866], [1.968, 6.007, 13.913], [10.445, 3.09, 5.635], [4.702, 3.563, 6.194], [10.226, 7.5, 13.956], [2.495, 1.494, 11.567], [8.269, 5.993, 10.448], [9.083, 4.088, 12.13], [5.028, 5.738, 11.235], [3.719, 2.226, 10.803], [6.413, 1.498, 14.228], [9.372, 0.395, 9.914], [7.493, 2.953, 6.06], [0.554, 4.238, 15.282], [4.893, 1.204, 10.282], [1.063, 9.007, 9.857], [0.297, 2.287, 12.952], [9.209, 6.753, 8.426], [0.376, 6.528, 6.608], [5.028, 0.92, 8.677], [8.509, 0.167, 14.747], [9.854, 1.72, 9.091], [5.696, 10.062, 8.177], [9.309, 6.097, 6.978], [1.32, 4.409, 7.589], [9.984, 7.268, 15.578], [7.856, 10.09, 23.064], [3.594, 2.826, 18.643], [2.602, 2.355, 24.829], [6.106, 3.726, 23.354], [9.522, 9.026, 21.113], [3.006, 7.697, 18.889], [4.358, 6.31, 24.457], [0.868, 7.082, 19.903], [2.606, 3.725, 23.356], [5.054, 7.702, 18.598], [9.605, 8.976, 23.357], [5.928, 1.268, 20.279], [6.109, 5.165, 24.88], [6.003, 1.214, 18.102], [10.351, 5.095, 20.004], [7.854, 7.564, 22.872], [0.858, 6.312, 24.457], [0.853, 7.564, 22.872], [9.606, 7.606, 24.83], [9.438, 8.38, 16.588], [4.61, 10.411, 20.811], [6.108, 10.415, 24.88], [7.604, 2.571, 20.595], [7.302, 2.671, 18.708], [6.18, 3.953, 21.21], [9.419, 3.613, 21.079], [2.603, 7.605, 24.832], [8.796, 6.221, 20.267], [2.605, 8.976, 23.358], [7.858, 6.311, 24.456], [4.351, 7.564, 22.873], [6.788, 7.117, 17.84], [0.856, 1.062, 24.454], [0.856, 10.089, 23.066], [9.281, -0.003, 16.679], [4.961, 9.682, 19.01], [10.084, 4.711, 18.179], [0.945, 6.773, 16.159], [0.852, 2.313, 22.87], [2.801, 4.916, 16.305], [8.973, 0.895, 20.418], [9.564, 3.759, 16.499], [7.652, 7.706, 20.785], [9.606, 10.414, 24.88], [4.349, 2.313, 22.871], [7.061, 6.334, 16.123], [0.858, 4.84, 23.067], [2.607, 10.414, 24.881], [2.622, 8.805, 21.06], [6.103, 2.356, 24.826], [7.86, 9.241, 19.443], [4.683, 5.266, 20.813], [2.609, 5.163, 24.882], [4.356, 1.062, 24.455], [9.603, 2.356, 24.826], [4.356, 4.84, 23.067], [6.104, 7.606, 24.828], [9.606, 3.727, 23.354], [10.114, 9.935, 18.719], [7.857, 1.063, 24.453], [4.355, 10.089, 23.067], [2.96, 1.232, 20.435], [5.428, 2.661, 16.643], [6.105, 8.977, 23.356], [4.316, 4.246, 17.252], [7.852, 2.316, 22.87], [4.581, 5.458, 18.781], [6.532, 3.414, 15.06], [9.607, 5.165, 24.88], [5.839, 6.88, 20.401], [7.857, 4.842, 23.064], [4.896, 9.51, 14.505], [1.759, 9.793, 14.638], [2.126, 0.573, 13.856], [9.878, 1.852, 16.828], [8.639, 3.125, 14.533], [6.962, 9.893, 12.977], [9.146, 9.955, 19.915], [10.698, 1.995, 20.992], [7.554, 0.651, 13.696], [0.225, 8.052, 18.2], [2.786, 9.59, 15.784], [4.719, 0.26, 16.663], [7.599, 4.272, 16.502], [4.637, 8.188, 16.602], [4.362, 9.521, 15.953], [2.319, 7.503, 20.254], [1.276, 3.041, 19.762], [0.454, 9.932, 15.295], [6.849, 3.864, 10.742], [2.909, 6.288, 20.982], [4.403, 3.323, 11.72], [7.457, 0.282, 17.297], [2.741, 2.667, 19.936], [3.268, 3.69, 20.99], [5.443, 5.156, 15.786]]}, "run_times": ["melt and quench of 2 cells with the learned potential PET-MAD, 64 runs (168 atoms): 2,181 to 4,657 s each on 4 vCPUs (AMD EPYC, Intel Xeon).", "r²SCAN relaxation, 128 runs (168 atoms): 106 to 568 s each on 16 vCPUs (AMD EPYC, Intel Xeon).", "HSE06 single point, 4 runs (168 atoms): 390 to 736 s each on 16 vCPUs (AMD EPYC, Intel Xeon)."]}